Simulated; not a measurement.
{"formula": "BaPd4P2", "space_group": "Cmmm", "property": "plasma frequency and Fermi velocity", "method": {"name": "r²SCAN", "program": "The DFT code and BoltzTraP2 26.3.1", "known_error": "In our tests on 28 metals, its plasma frequencies missed the measured ones by 13% in the median and were mostly too high, most of all in the magnets Fe and FeSn, at 1.7 and 2.6 times the measured."}, "notes": ["BoltzTraP2 interpolated the bands from 302 irreducible k-points. The sums over the Fermi surface are at 300 K, without spin–orbit coupling. The plasma frequency is Drude's, unscreened. All electrons are taken to have one mean free path λ, which isn't calculated. Correlations that make electrons heavier are left out."], "structure": {"cell": {"a": 4.166, "b": 15.45, "c": 4.176}, "sites": [["Ba", "2a", 0, 0, 0], ["Pd", "4i", 0, 0.3142, 0], ["Pd", "4j", 0, 0.1878, 0.5], ["P", "4j", 0, 0.3808, 0.5]], "relaxed_in": "r²SCAN", "starting_structure": "a calculated one from the Alexandria database"}, "values": {"plasma_frequency_eV": 3.84, "rms_fermi_velocity_1e5_m_per_s": 4.17, "resistivity_times_mean_free_path_1e-16_ohm_m2": 14.9, "lowest_plasma_frequency_eV": 3.41, "highest_plasma_frequency_eV": 4.38, "resistivity_times_mean_free_path_along_best_axis_1e-16_ohm_m2": 11.0, "resistivity_times_mean_free_path_along_worst_axis_1e-16_ohm_m2": 22.6}, "ground_state": {"method": "r²SCAN", "program": "dft", "energy_above_hull_meV_per_atom": 31, "magnetic_order": "none"}, "notes_on_the_results": {"notes": ["The plasma frequency is 4.38 eV along a, 3.65 along c and 3.41 along b, with a root mean square of 3.84. On their own k-mesh, these sums have 0.62 states per eV and atom at the Fermi level.", "The resistivity times λ is 11.0 × 10⁻¹⁶ Ω m² along a, 15.3 along c and 22.6 along b, with a harmonic mean of 14.9."]}, "run_times": {"this_property": ["r²SCAN single point with band energies (7 atoms, 336 k-points, bands at 112 k-points): 10 s on 4 vCPUs (AMD EPYC).", "r²SCAN single point with band energies, 2 runs (7 atoms, 336 k-points): 10 s (bands at 302 k-points) and 12 s (bands at 320 k-points) on 16 vCPUs (AMD EPYC).", "BoltzTraP2, band interpolation and Boltzmann transport, 2 runs (7 atoms, 5 bands): 7 s (112 irreducible k-points) and 7 s (302 irreducible k-points) on 4 vCPUs (AMD EPYC).", "Together these used 7.5 vCPU-minutes."]}}